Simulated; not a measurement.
{"fragment": "AlI3", "formula": "AlI3", "covered_by": "Cl*, 14 in the cell, or 10.0 a nm²", "face": "Al₃Ti(110)", "about": "Part of a network of reactions for the thermal atomic layer deposition of Al3Ti on itself. The slab was cut from the crystal at rev-vdW-DF2's lattice (a = 3.833, c = 8.610 Å), and is 8.1 Å thick, with its lowest 57% of atoms held and Al outermost. In rev-vdW-DF2 it had the lowest surface energy of 23 endings of 9 low-index faces that aren't polar, each in its smallest cell, at chemical potentials midway between those of the film's equilibria with its two neighbouring solids. In rev-vdW-DF2's tests of this slab with Cl, CO and an adatom, a finer k-mesh than the energies' moved an energy of adsorption by up to 0.03 eV (1.9%), a wider cell (where the site was the same) by 0.007 eV (0.5%), and more held layers by 0.07 eV (4.5%), where the percentages are of those energies' mean size.", "method": "Plane-wave PAW DFT in our DFT code. rev-vdW-DF2 made the structures and vibrations, from starts that learned potentials proposed, and r²SCAN+rVV10, optB88-vdW and RPBE are single points on those structures. optB88-vdW is close kin to rev-vdW-DF2, so their agreement shows little. RPBE has no dispersion, so it binds large fragments too weakly, to the slab and to each other. A star marks what is adsorbed. Energies are electronic, with no zero-point energy unless they say so. PET-MAD ran with D3 dispersion. The slab is Al66Ti18, with its lowest 48 atoms held, in a cell of 1.40 nm² by 27.5 Å, with a dipole correction. Its k-mesh is 2×2 shifted for structures and 3×3 shifted for energies, which are extrapolated from a Gaussian smearing of 0.2 eV. Each energy had a search for lower electronic states. rev-vdW-DF2's also tested for a magnet, and the other methods have spin only where it found one. In a bond or a structure the slab's atoms are marked (s) and the layer's (l), and z is from the slab's highest atom under the layer alone. Atoms count as bonded within 1.22 times the sum of their covalent radii plus 0.1 Å, and hollows of different stacking aren't told apart. Wavenumbers are with the slab held still, so by the reduced mass the stretch of a bond to one of its atoms is too low, by up to about half where that atom is much the lighter. The layer is held still too, so the stretch of a heavy atom's bond to one of its light atoms can be several times too low. The layer's copies are spectators, and whatever the equation names is added to them. Every structure has that same count, which stay whole on the slab but are arranged anew, and its energy is taken against the layer alone, as its own search arranged it, which needn't be the lowest way. What is added can squeeze the spectators into the rest of a small cell, which can cost more than on a wide face at this coverage. Only a metal atom that is added, bare or in a complex, may bond to spectators, and not if one of its ligands is their like. Any other bond to one counts as another species, and so as another step. Whether such a layer would form, or last at a process's temperature, isn't tested here.", "the_layer_alone_in_rev-vdW-DF2": {"copies_by_their_bonds": {"Cl to 2 Al": 10, "Cl to 2 Al and 1 Ti": 4}, "it_rebuilds_the_face": "It moves atoms of the slab by up to about 1.5 Å."}, "known_errors": ["Against 9 binding energies of H, O and small molecules on Ru, Rh and Ir, derived from measurements, the mean absolute error was 0.33 eV (29% of the mean size) in rev-vdW-DF2, 0.49 (43%) in r²SCAN+rVV10, 0.33 (29%) in optB88-vdW and 0.29 (25%) in RPBE. In rev-vdW-DF2, all of them were too strong. RPBE's error is mostly that of NH₃ and two alkanes, which it binds too weakly or not at all. In rev-vdW-DF2, 7 differences between them of over 0.2 eV (0.61 on average) were 25% off, and 100% had the right sign. So rev-vdW-DF2 missed our pass mark (0.2 eV and 25%, with differences under 50% off and 85% right in sign). Trends between faces are barely tested. No measured case had a halogen, a precursor or a large ligand, or was on Mo or a compound.", "In all 26 whole reactions that were checked against tabulated enthalpies (of metal halides, carbonyls and RuO₄), all four methods put the way from the gaseous precursor to the film too far uphill, by a mean 1.6 to 1.9 eV a molecule (47% to 57% of the mean size). Their spread doesn't show this error, and how it's shared among the steps is unknown.", "That check is of clean faces. Among spectators only two values were checked, water's binding among O on Ru and CO's barrier to burning among O on Rh (with 0.44 of a layer, against the measured 0.5), and the mean absolute error was 0.18 eV (20% of the mean size) in rev-vdW-DF2, 0.33 (37%) in r²SCAN+rVV10, 0.18 (21%) in optB88-vdW and 0.27 (30%) in RPBE. These are too few for a pass.", "A lower arrangement may exist. A fragment that is no step's reactant has seldom had such a start.", "Of 161 random states and tops on covered faces, a search twice as long from another seed found one lower by over 0.1 eV for 29 (18%), by 1.12 eV at most, and only a higher one for 25. It found one for 1 of the 2 that had none.", "In 14 random cases with no spin in the narrower cells, VASP's r²SCAN+rVV10 gave the saddles' heights over their two ends within 0.008 eV of this program's on average (1.0% of their mean size), and 0.04 eV at worst."], "search": "The learned potential PET-MAD relaxed 112 starts, and then 96 changes to the lowest. The starts brought the free molecule down onto the layer or into a hole in it, or took its poses from the clean face, so a lower form may lie behind a barrier. Some were set aside, as one of the slab's atoms left its site (40 starts); a spectator rose out of contact with the slab (9 starts). Another learned potential relaxed the lowest again. DFT relaxed 3 of the proposed structures.", "reaction": "AlI3(g) → AlI3*", "its_energy_eV": {"covered": {"rev-vdW-DF2": -0.89, "r²SCAN+rVV10": -0.96, "optB88-vdW": -1.08, "RPBE": 0.21, "range": "1.29 eV, 164% of their mean size (0.19 eV without RPBE)", "signs": "differ, but only by RPBE's"}, "clean": {"rev-vdW-DF2": -2.43, "r²SCAN+rVV10": -2.47, "optB88-vdW": -2.38, "RPBE": -1.36}}, "rise_from_the_clean_face_eV": {"rev-vdW-DF2": 1.54, "r²SCAN+rVV10": 1.51, "optB88-vdW": 1.3, "RPBE": 1.57, "range": "0.27 eV, 18% of their mean size (0.24 eV without RPBE)", "signs": "agree"}, "in_rev-vdW-DF2": {"bonded": "it lies clear of the slab; Al to a spectator's Cl", "bonded_on_the_clean_face": "Al to 4 Al and 1 Ti; I to 1 Al (×3)", "bonds_to_the_slab_Å": "none, and the nearest contact is 4.45 Å", "own_bonds_Å": {"Al1–I2": 2.52, "Al1–I3": 2.52, "Al1–I4": 2.52}, "bader_charge_e": 0.08, "bader_charges_e": {"Al1": 2.11, "I2": -0.68, "I3": -0.68, "I4": -0.68}, "work_function_eV": {"the_layer_alone": 5.12, "with_it": 5.85}, "wavenumbers_cm-1": "15 17 21 41 41 44 67 67 131 222 368 371", "to_the_nearest_spectators_Å": ["Al1–Cl(l) 2.40", "I4–Cl(l) 3.85", "I4–Cl(l) 3.90"], "structure_Å": "Al1 0.00 0.00 3.45; I2 -2.17 -1.17 3.95; I3 2.12 -1.19 4.10; I4 0.03 2.51 3.69; Cl(l) 0.08 -0.38 1.08; Cl(l) -2.56 1.63 0.98; Cl(l) 2.75 1.61 1.04"}, "notes": ["AlI3* is bound differently on the clean face (Al to 4 Al and 1 Ti; I to 1 Al (×3)), so the two faces' values are of unlike states."], "doubts": ["Some of these results are doubtful; see the notes after them."], "notes_on_the_results": {"doubts": ["AlI3*, with the layer, moves an atom of the slab by about 1.57 Å, so it doesn't simply lie on the face as that was cut.", "In rev-vdW-DF2 1 of 4 starts of AlI3* on the clean face didn't stay as they were. The lowest of those became AlI2* + I*, 0.07 eV below the given state, which may be short-lived.", "On PET-MAD 12 of 112 starts of AlI3* on the clean face broke up, so it may split as it lands. Its state is only the lowest that stayed whole."]}, "run_times": ["a search for a fragment's layers with the learned potential PET-MAD (108 atoms): 3,457 s on 16 vCPUs (AMD EPYC).", "anneals by molecular dynamics, and relaxations with a learned potential, and not DFT (98 atoms): 117 s on one shared H100.", "relaxations with a learned potential, and not DFT, 2 runs (98 to 102 atoms): 2 s each on one shared H100.", "rev-vdW-DF2 relaxation of a slab in our DFT code, 5 runs (98 to 102 atoms): 61 to 236 s each on 16 vCPUs (AMD EPYC, Intel Xeon).", "rev-vdW-DF2 single point on a slab in our DFT code, with a search for lower electronic states, 4 runs (98 to 102 atoms): 44 to 379 s each on 16 vCPUs (AMD EPYC, Intel Xeon).", "a search for a fragment's poses with the learned potential PET-MAD (88 atoms): 531 s on 16 vCPUs (AMD EPYC).", "a search for a fragment's poses among spectators with the learned potential PET-MAD (102 atoms): 1,161 s on 16 vCPUs (AMD EPYC).", "r²SCAN+rVV10 single point on a slab in our DFT code, with a search for lower electronic states, 2 runs (98 to 102 atoms): 135 to 136 s each on 16 vCPUs (AMD EPYC).", "optB88-vdW single point on a slab in our DFT code, with a search for lower electronic states, 2 runs (98 to 102 atoms): 65 to 112 s each on 16 vCPUs (Intel Xeon).", "RPBE single point on a slab in our DFT code, with a search for lower electronic states, 2 runs (98 to 102 atoms): 38 to 48 s each on 16 vCPUs (AMD EPYC, Intel Xeon).", "rev-vdW-DF2 force constants of an adsorbate by finite differences in our DFT code (102 atoms): 284 s on 16 vCPUs (AMD EPYC)."]}